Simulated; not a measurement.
{"reaction": "[MoOCl(OH)₃(H₂O)]⁻ + H⁺ + e⁻ ⇌ [MoCl(OH)₄(H₂O)]⁻", "what": "Reduction of Mo(V) with 1 × chloride, at a net charge of −1, to Mo(IV), with a proton for each electron", "ligand": {"name": "chloride", "as_a_neutral_molecule": "HCl", "SMILES_without_its_movable_protons,_and_with_its_donors_numbered": "[Cl-:1]"}, "about": "An equilibrium in water at 25 °C and infinite dilution, of the sort that decides what wet etches, cleans and polishes dissolve and keep in solution. A complex here has one central atom, and is given in its lowest form found, with whatever number of bound waters that has. Ions and ligands are crossed to fill series, so many of these species would really precipitate, polymerise or react further, or form too slowly to be seen, and none of that is considered.", "series": ["Reduction of M(V) with 1 × chloride, at a net charge of −1, to M(IV), with a proton for each electron", "Reduction of Mo(V) with 1 × L, at a net charge of −1, to Mo(IV), with a proton for each electron", "Reduction of Mo(V) with n × chloride, at a net charge of −1, to Mo(IV), with a proton for each electron", "Reduction of Mo(V) with 1 × chloride, at a net charge of q, to Mo(IV), with a proton for each electron"], "method": {"solvent": "There are two models of the water, both inside a continuum. The fuller one gives each solute 12 explicit outer waters, beyond any that are bound to its centre. The other has no outer waters. The continuum has no hydrogen bonds, and hydrates small or highly charged ions too weakly, so without outer waters a reaction that neutralises charge is often too favourable by many powers of ten.", "structures": "The learned potential OrbMol-v2, with a cheap continuum and corrections from DFT, searched the number of bound waters, the donors, the protons' places, the shape and the conformation. The lowest forms were then relaxed in B3LYP-D4 by PySCF, in C-PCM water with SMD's radii, with def2-SVP on H to F, def2-TZVP on heavier atoms (less the main groups' f functions), and diffuse functions on N, chalcogens and halogens. They were ranked by their free energy in ωB97M-V, the main method, less 8 kJ/mol for each bound water, which is our estimate of its gain from outer waters. The lowest was given outer waters, as were any close second and any likely form with one or two more bound waters, which may last only among outer ones. The lowest of those was then taken, by that method and the potential's vibrations, or by DFT's own where those were in doubt. It's used in every method. The model with no outer waters uses the form from which that cluster was begun, which needn't be its own lowest. Except under its clusters, a species is described below as it is with no outer waters.", "outer_waters": "The learned potential searched about 250 arrangements of the outer waters on that form, and B3LYP-D4 relaxed the whole of the likeliest cluster in which the solute keeps its protons and ligands. Its vibrations are from one-sided differences of DFT's forces, less the potential's estimate of their anharmonic error. A solute X has the chemical potential of X(H₂O)₁₂, less that of (H₂O)₁₂ at a twelfth of the liquid's concentration. One minimum so stands for the liquid's many arrangements. Bound waters may come off as it relaxes, which leaves more than 12 outer ones, and those further ones are subtracted at water's own chemical potential. The solute's conformation isn't searched again among the waters, so it may keep an inner hydrogen bond that they would really open. A free ligand, or an ion with only water's ligands, usually has the mean of two or three independent searches. Any CCSD(T) value with outer waters is ωB97M-V's, plus what CCSD(T) changes in the reaction without them, in which each proton is for this counted as H₃O⁺ less H₂O. There is none if a species has another form among the waters.", "free_energies": "All methods share the terms for nuclear motion: a rigid rotor with B3LYP-D4's unscaled harmonic vibrations, from differences of its forces, with Grimme's free-rotor entropy for modes under about 100 cm⁻¹. Small imaginary wavenumbers, which waters' nearly free turns often give, count as real. The terms include the spin's multiplicity and the symmetry number, which for a complex and its clusters is that of its donors on the nearest ideal polyhedron, halved if it's chiral and its ligand isn't. A linear complex has the whole molecule's, if that is larger. Other forms, conformers and orbital degeneracy aren't counted. Solutes are at 1 mol/L, and water is the pure liquid.", "stand_ins": "So it searched again, with a closed-shell element standing in for the centre, for the forms and outer waters of [MoOCl(OH)₃(H₂O)]⁻, and for the forms and outer waters of [MoCl(OH)₄(H₂O)]⁻. DFT relaxed both results with the real element, and the second was taken if it was clearly lower or a new form.", "energies": "Final energies are single points by PySCF, in the def2-TZVPD basis with density fitting, in SMD's continuum of water at 25 °C, with SMD18's radii for Br and I and at least 2 Å for each metal. Elements past Kr have def2's scalar-relativistic core potentials, and there is no other relativity, no spin–orbit coupling and no counterpoise correction. The second continuum is C-PCM, with 1.2 times the van der Waals radii (1.32 Å for H, and at least 2.4 Å for metals) and no surface tensions. The values in a vacuum are on the same structures. There most ions with two or more negative charges don't bind their last electrons, which only the basis holds in. Open shells are unrestricted. Several fillings of the centre's open shell were tried where its levels lie close.", "water": "With outer waters, a water molecule's chemical potential is the step from (H₂O)₁₂ to (H₂O)₁₃, by the means of about 16 searches of each. Without them, it's that of one molecule in the continuum, at 55.34 mol/L.", "electrons": "The electron is at the standard hydrogen electrode, with H₂ gas at 1 bar calculated in the same method.", "properties": "Charges, spins and Wiberg's bond orders are of ωB97M-V's orbitals in SMD, in intrinsic atomic orbitals that are built on the free atoms' Hartree–Fock orbitals. The frontier levels are that calculation's too, where the lowest empty one is often a diffuse state, and the dipole is about the centre of mass.", "tests": "Of 464 species that were searched again with twice the starts, 13 came out over 14 kJ/mol lower with outer waters, which is 2.5 powers of ten in a constant, and 13 as much higher. The largest fall was 25 kJ/mol. Of 925 searches of outer waters on ions that had several, 1 ended over 25 kJ/mol above their middle one, or the lower of two. Such a stray is left out, but wouldn't be noticed in a complex with a ligand, which nearly always has only one. In 189 reactions with no outer waters, ωB97M-V/def2-QZVPPD was 2.9 kJ/mol from the main method on average (4.2% of their free energies' mean size). In 189 reactions with no outer waters, ωB97M-V by Psi4 was 0.9 kJ/mol from the main method on average (1.3% of their free energies' mean size).", "runs": "The runs below include those on rival forms, whose warnings needn't apply to the forms that are used."}, "results": [{"model": "with 12 outer waters", "equation": "[MoOCl(OH)₃(H₂O)]⁻ + H⁺ + e⁻ ⇌ [MoCl(OH)₄(H₂O)]⁻", "known_error": "Against 76 potentials that were measured, or follow from measured constants, ωB97M-V's values with 12 outer waters were 0.20 V off on average (34% of their mean size), with a mean error of +0.12. The other methods' average misses were: PBE0-D3(BJ) 0.19, r²SCAN-D4 0.31, CCSD(T) 0.08 (on 12). Between like-charged cases that differ only in the ion or the ligand, the 104 changes were off by 35% of their measured mean size, and 96% of the 83 of 0.2 V or more had the right sign. Within one oxidation state, the 46 changes were off by 14% of their measured mean size, and 100% of the 35 of 0.2 V or more had the right sign. The check of ωB97M-V, whose marks were 0.3 V, 50% and 85%, was passed. For the 6 with this case's charges, the mean error was +0.17, with a standard deviation of 0.39. For the 6 with this ligand, the mean error was +0.02, with a standard deviation of 0.19. Too few have this ion to give an error for those.", "scatter": "Independent searches of one solute's outer waters scatter by about 6 kJ/mol, which here is a standard deviation of about 0.08 in the value.", "standard potential against the hydrogen electrode, in V": {"ωB97M-V": -0.12, "PBE0-D3(BJ)": -0.21, "r²SCAN-D4": -0.44}, "agreement": "The 3 methods agree in sign, and span 0.32, or 267% of ωB97M-V's value. They share the structures and the model of the water, whose errors aren't in that spread."}, {"model": "with no outer waters", "equation": "[MoOCl(OH)₃(H₂O)]⁻ + H⁺ + e⁻ ⇌ [MoCl(OH)₄(H₂O)]⁻", "known_error": "Against 76 potentials that were measured, or follow from measured constants, ωB97M-V's values with no outer waters were 0.47 V off on average (83% of their mean size), with a mean error of +0.43. The other methods' average misses were: PBE0-D3(BJ) 0.36, r²SCAN-D4 0.27, LC-ωPBE-D3(BJ) 0.44, CCSD(T) 0.29 (on 12). Between like-charged cases that differ only in the ion or the ligand, the 104 changes were off by 29% of their measured mean size, and 99% of the 83 of 0.2 V or more had the right sign. Within one oxidation state, the 46 changes were off by 18% of their measured mean size, and 100% of the 35 of 0.2 V or more had the right sign. The check of ωB97M-V, whose marks were 0.3 V, 50% and 85%, was missed. For the 6 with this case's charges, the mean error was +0.29, with a standard deviation of 0.45. For the 6 with this ligand, the mean error was +0.51, with a standard deviation of 0.38. Too few have this ion to give an error for those.", "standard potential against the hydrogen electrode, in V": {"ωB97M-V": -0.28, "PBE0-D3(BJ)": -0.39, "r²SCAN-D4": -0.65, "LC-ωPBE-D3(BJ)": -0.23}, "agreement": "The 4 methods agree in sign, and span 0.42, or 150% of ωB97M-V's value. They share the structures and the model of the water, whose errors aren't in that spread.", "in_another_continuum": {"ωB97M-V in C-PCM": -0.3}}], "change_per_unit_of_pH_V": -0.059, "free_energy's_parts_kJ_per_mol, with H₂ as the reductant": {"ωB97M-V energy in a vacuum": 26.6, "ωB97M-V SMD solvation": -27.9, "B3LYP-D4 nuclear motion, with spin and symmetry": 28.5, "total with no outer waters": 27.2, "ωB97M-V change to the model with outer waters": -15.8, "total with 12 outer waters": 11.4}, "species": [{"species": "[MoOCl(OH)₃(H₂O)]⁻", "spin": "doublet", "spins_tried": ["doublet"], "ωB97M-V_⟨S²⟩": 0.756, "coordination_number": 6, "shape": "distorted octahedral", "opposite_each_other": ["Cl and OH", "H₂O and O", "OH and OH"], "bonds_to_the_centre": [{"donor": "Cl", "B3LYP-D4_lengths_Å": [2.46], "ωB97M-V_bond_orders": [0.51]}, {"donor": "O", "B3LYP-D4_lengths_Å": [1.694], "ωB97M-V_bond_orders": [1.81]}, {"donor": "OH", "B3LYP-D4_lengths_Å": [1.959, 1.982, 1.984], "ωB97M-V_bond_orders": [0.69, 0.65, 0.65]}, {"donor": "H₂O", "B3LYP-D4_lengths_Å": [2.606], "ωB97M-V_bond_orders": [0.11]}], "ωB97M-V_charges_e": {"Mo": 1.7, "Cl": -0.61, "O": -0.61, "OH, on average": -0.51, "H₂O": 0.06}, "ωB97M-V_spin_on_the_centre": 0.98, "most_positive_proton": {"on": "O", "ωB97M-V_charge_e": 0.415, "B3LYP-D4_bond_length_Å": 0.97}, "ωB97M-V_levels_eV": {"highest filled": -8.538, "lowest empty": 0.325}, "ωB97M-V_dipole_D": 6.07, "ωB97M-V_SMD_solvation_energy_kJ_per_mol": -283.3, "B3LYP-D4_zero_point_energy_kJ_per_mol": 175.9, "symmetry_number": 1, "searched": {"relaxations by the learned potential": 264, "constitutions ranked by DFT": 11, "forms that DFT began to relax": 14}, "other_forms": [{"form": "[MoOCl(OH)₃]⁻", "spin": "doublet", "shape": "trigonal bipyramidal", "donors": {"Cl": 1, "OH": 3, "O": 1}, "free_energy_above_it_with_no_outer_waters_kJ_per_mol": {"ωB97M-V": -11.7, "PBE0-D3(BJ)": -17.2, "r²SCAN-D4": -12.5, "LC-ωPBE-D3(BJ)": -14.5}}], "B3LYP-D4_harmonic_wavenumbers_cm⁻¹": "16i 111 122 131 145 175 203 234 236 260 271 287 301 312 354 429 454 528 534 587 738 760 783 954 1579 3758 3760 3776 3778 3836", "B3LYP-D4_atoms_Å": "Mo 0.000 0.000 0.000; Cl -1.688 -0.156 1.784; O 1.338 -0.556 0.878; O 0.714 0.391 -1.782; O -0.777 -1.632 -0.813; O 0.028 1.967 0.256; O -2.144 0.844 -1.217; H 0.647 -0.360 -2.394; H -1.440 -2.079 -0.265; H -0.470 2.281 1.026; H -2.944 0.443 -0.843; H -2.228 1.789 -1.012", "forms_compared_with_outer_waters": {"about": "Each is from its own search, and as DFT left it. Their free energies are by ωB97M-V and the learned potential's vibrations, and are unsure by about 10 kJ/mol. ", "forms": [{"form": "[MoOCl(OH)₃(H₂O)]⁻", "spin": "doublet", "shape": "octahedral", "donors": {"Cl": 1, "O": 1, "OH": 3, "H₂O": 1}, "free_energy_kJ_per_mol": 0}, {"form": "[MoOCl(OH)₃]⁻", "spin": "doublet", "shape": "square pyramidal", "donors": {"Cl": 1, "OH": 3, "O": 1}, "free_energy_kJ_per_mol": 10}]}, "its_clusters_with_outer_waters": [{"hydrogen_bonds_given_to_the_outer_waters": 4, "hydrogen_bonds_taken_from_them": 7, "ωB97M-V_charge_on_them_e": -0.21, "B3LYP-D4_bonds_to_the_centre_Å": {"Cl": [2.49], "O": [1.687], "OH": [1.974, 1.983, 1.997], "H₂O": [2.478]}, "ωB97M-V_chemical_potential_less_that_with_no_outer_waters_kJ_per_mol": 1.1}], "the_first_cluster's_B3LYP-D4_atoms_Å": "Mo 0.000 0.000 0.000; Cl -1.960 -0.368 1.491; O 1.149 -0.394 1.170; O 1.112 0.411 -1.577; O -0.353 -1.767 -0.860; O -0.168 1.966 0.194; O -1.946 0.516 -1.446; H 1.348 -0.339 -2.166; H -1.134 -2.284 -0.554; H -0.802 2.291 0.869; H -2.551 -0.241 -1.473; H -1.726 0.691 -2.394; O -0.213 4.055 -1.497; H -0.202 3.276 -0.874; H -1.152 4.248 -1.636; O 6.159 -2.507 -1.637; H 5.769 -2.550 -2.523; H 5.415 -2.212 -1.053; O -3.412 -2.664 -2.907; H -4.000 -1.906 -3.041; H -2.527 -2.361 -3.226; O -1.267 0.884 -4.075; H -0.501 1.512 -3.971; H -1.898 1.307 -4.674; O -0.839 -1.822 -3.526; H -0.656 -1.764 -2.549; H -1.009 -0.895 -3.802; O 1.911 -1.558 -3.506; H 0.976 -1.729 -3.765; H 2.357 -1.232 -4.301; O 4.116 -1.695 0.006; H 3.327 -2.174 -0.346; H 3.957 -0.749 -0.218; O 2.019 -3.088 -1.157; H 1.142 -2.680 -0.946; H 2.188 -2.744 -2.057; O 0.864 2.385 -3.421; H 1.045 1.688 -2.741; H 0.480 3.110 -2.875; O 3.631 0.977 -0.681; H 4.158 1.225 -1.456; H 2.713 0.851 -1.029; O -2.067 2.769 2.161; H -2.342 1.832 2.166; H -2.809 3.237 1.747; O -2.717 -3.141 -0.278; H -3.092 -2.453 0.294; H -3.071 -2.953 -1.181"}, {"species": "[MoCl(OH)₄(H₂O)]⁻", "spin": "triplet", "spins_tried": ["triplet", "singlet"], "ωB97M-V_⟨S²⟩": 2.009, "coordination_number": 6, "shape": "distorted octahedral", "opposite_each_other": ["Cl and OH", "H₂O and OH", "OH and OH"], "bonds_to_the_centre": [{"donor": "Cl", "B3LYP-D4_lengths_Å": [2.505], "ωB97M-V_bond_orders": [0.45]}, {"donor": "OH", "B3LYP-D4_lengths_Å": [1.931, 1.97, 1.971, 2.032], "ωB97M-V_bond_orders": [0.82, 0.72, 0.71, 0.6]}, {"donor": "H₂O", "B3LYP-D4_lengths_Å": [2.349], "ωB97M-V_bond_orders": [0.21]}], "ωB97M-V_charges_e": {"Mo": 1.6, "Cl": -0.67, "OH, on average": -0.51, "H₂O": 0.12}, "ωB97M-V_spin_on_the_centre": 1.86, "most_positive_proton": {"on": "O", "ωB97M-V_charge_e": 0.427, "B3LYP-D4_bond_length_Å": 0.971}, "ωB97M-V_levels_eV": {"highest filled": -7.884, "lowest empty": 0.683}, "ωB97M-V_dipole_D": 7.32, "ωB97M-V_SMD_solvation_energy_kJ_per_mol": -311.2, "B3LYP-D4_zero_point_energy_kJ_per_mol": 203.3, "symmetry_number": 1, "searched": {"relaxations by the learned potential": 528, "constitutions ranked by DFT": 23, "forms that DFT began to relax": 27}, "other_forms": [{"form": "[MoCl(OH)₄]⁻", "spin": "triplet", "shape": "trigonal bipyramidal", "donors": {"Cl": 1, "OH": 4}, "free_energy_above_it_with_no_outer_waters_kJ_per_mol": {"ωB97M-V": -10.3, "PBE0-D3(BJ)": -17.4, "r²SCAN-D4": -10.9, "LC-ωPBE-D3(BJ)": -13.7}}, {"form": "[MoOCl(OH)₂(H₂O)]⁻", "spin": "singlet", "shape": "trigonal bipyramidal", "donors": {"Cl": 1, "H₂O": 1, "OH": 2, "O": 1}, "free_energy_above_it_with_no_outer_waters_kJ_per_mol": {"ωB97M-V": 12.5, "PBE0-D3(BJ)": 24.9, "r²SCAN-D4": 42.4, "LC-ωPBE-D3(BJ)": 30.4}}], "B3LYP-D4_harmonic_wavenumbers_cm⁻¹": "99 112 128 131 140 174 188 201 208 225 237 253 256 364 400 446 448 496 528 560 592 616 730 739 747 787 1559 3740 3749 3760 3762 3786 3829", "B3LYP-D4_atoms_Å": "Mo 0.000 0.000 0.000; Cl -1.654 -1.878 0.105; O 1.292 1.566 -0.086; O -1.425 1.231 -0.578; O 1.139 -0.903 1.331; O 0.695 -0.689 -1.664; O -0.788 0.869 2.035; H -0.698 0.258 2.784; H 0.796 -1.756 1.644; H 0.257 -1.505 -1.960; H 2.199 1.320 0.148; H -2.307 0.830 -0.643; H -1.724 1.129 2.016", "forms_compared_with_outer_waters": {"about": "Each is from its own search, and as DFT left it. Their free energies are by ωB97M-V and the learned potential's vibrations, and are unsure by about 10 kJ/mol. ", "forms": [{"form": "[MoCl(OH)₄(H₂O)]⁻", "spin": "triplet", "shape": "octahedral", "donors": {"Cl": 1, "OH": 4, "H₂O": 1}, "free_energy_kJ_per_mol": 0}, {"form": "[MoCl(OH)₄]⁻", "spin": "triplet", "shape": "trigonal bipyramidal", "donors": {"Cl": 1, "OH": 4}, "free_energy_kJ_per_mol": 17}]}, "its_clusters_with_outer_waters": [{"hydrogen_bonds_given_to_the_outer_waters": 6, "hydrogen_bonds_taken_from_them": 8, "ωB97M-V_charge_on_them_e": -0.25, "B3LYP-D4_bonds_to_the_centre_Å": {"Cl": [2.519], "OH": [1.928, 1.965, 1.994, 2.062], "H₂O": [2.25]}, "ωB97M-V_chemical_potential_less_that_with_no_outer_waters_kJ_per_mol": -14.7}], "the_first_cluster's_B3LYP-D4_atoms_Å": "Mo 0.000 0.000 0.000; Cl -1.309 -2.149 0.113; O 1.101 1.743 -0.013; O -1.064 0.680 -1.506; O 0.685 -0.291 1.850; O 1.423 -0.841 -0.992; O -1.708 0.970 1.097; H -1.795 0.868 2.076; H 0.274 -0.995 2.388; H 1.251 -1.713 -1.422; H 1.979 1.566 0.373; H -1.856 0.168 -1.777; H -1.913 1.916 0.887; O 3.292 0.550 1.661; H 3.468 1.128 2.417; H 2.411 0.150 1.854; O 1.416 3.161 -2.203; H 1.332 2.657 -1.334; H 2.102 3.829 -2.055; O 0.585 1.803 3.637; H 0.480 2.582 3.040; H 0.719 1.057 3.001; O -1.155 -1.976 3.376; H -1.479 -2.150 2.473; H -1.518 -1.093 3.604; O 0.365 3.738 1.649; H 0.649 3.024 1.014; H -0.572 3.876 1.406; O 0.349 -0.960 -4.470; H 0.990 -0.294 -4.110; H 0.614 -1.095 -5.392; O -3.289 -0.978 -2.104; H -2.874 -1.588 -1.462; H -3.171 -1.412 -2.963; O -1.863 0.697 3.816; H -1.018 1.205 3.940; H -2.548 1.163 4.317; O 0.996 -2.998 -2.720; H 0.766 -2.338 -3.420; H 1.848 -3.366 -2.997; O -1.387 3.268 -2.081; H -1.314 2.286 -1.921; H -0.447 3.522 -2.192; O -2.181 3.576 0.471; H -3.080 3.932 0.528; H -1.935 3.584 -0.495; O 2.171 0.627 -3.196; H 1.947 1.560 -2.987; H 1.988 0.142 -2.354"}], "run_times": ["a search by a learned potential (OrbMol-v2, with a cheap continuum), with single points and forces by B3LYP-D4 in C-PCM water in PySCF, 3 runs (12 to 13 atoms): 173 to 246 s each on 8 vCPUs (AMD EPYC, Intel Xeon).", "relaxation of the likeliest forms by B3LYP-D4 in C-PCM water, in PySCF, 6 runs (12 to 13 atoms): 214 to 544 s each on 8 vCPUs (AMD EPYC, Intel Xeon).", "a search by a learned potential (OrbMol-v2, with a cheap continuum and a closed-shell stand-in for the centre), with single points and forces by B3LYP-D4 in C-PCM water in PySCF, 3 runs (12 to 13 atoms): 162 to 183 s each on 8 vCPUs (AMD EPYC, Intel Xeon).", "a search by a learned potential (OrbMol-v2, with a cheap continuum), with single points by B3LYP-D4 in C-PCM water in PySCF (3 atoms): 18 s on 8 vCPUs (AMD EPYC).", "relaxation of the likeliest forms by B3LYP-D4 in C-PCM water, in PySCF (3 atoms): 17 s on 4 vCPUs (AMD EPYC).", "vibrations by B3LYP-D4 in C-PCM water, in PySCF, 4 runs (2 to 10 atoms): 5 to 293 s each on 4 vCPUs (AMD EPYC, Intel Xeon).", "def2-TZVPD single points in PySCF, in four functionals in SMD water, and in ωB97M-V also in C-PCM and a vacuum, 13 runs (2 to 13 atoms): 5 to 425 s each on 4 vCPUs (AMD EPYC).", "vibrations by B3LYP-D4 in C-PCM water, in PySCF, 3 runs (10 to 13 atoms): 95 to 213 s each on 16 vCPUs (AMD EPYC).", "a search of outer waters by a learned potential (OrbMol-v2, with a cheap continuum), 4 runs (45 to 49 atoms): 508 to 747 s each on 32 vCPUs (AMD EPYC, Intel Xeon).", "relaxation with outer waters by B3LYP-D4 in C-PCM water, in PySCF, 8 runs (45 to 49 atoms): 770 to 1,672 s each on 16 vCPUs (AMD EPYC, Intel Xeon).", "a search of outer waters by a learned potential (OrbMol-v2, with a cheap continuum), with a closed-shell stand-in for the centre, 4 runs (45 to 49 atoms): 960 to 1,239 s each on 32 vCPUs (AMD EPYC).", "def2-TZVPD single points in PySCF, in three functionals in SMD water, 4 runs (45 to 49 atoms): 931 to 1,816 s each on 16 vCPUs (AMD EPYC, Intel Xeon).", "vibrations with outer waters by B3LYP-D4 in C-PCM water, in PySCF, 6 runs (48 to 49 atoms): 1,434 to 1,890 s each on 32 vCPUs (AMD EPYC, Intel Xeon).", "relaxation by B3LYP-D4 in C-PCM water, in PySCF (2 atoms): 17 s on 4 vCPUs (AMD EPYC)."]}